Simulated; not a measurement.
{"formula": "Nb2O2(Se2O5)(SeO3)2", "space_group": "Pc", "property": "point defect", "of": {"defect": "N on O's site", "site": ["O", "2a", 0.1828, 0.0144, 0.0538]}, "method": {"name": "r²SCAN supercell at one k-point, searched from several starting structures in PBEsol, relaxed in VASP, given its energies by single points in our DFT code, corrected for its size, and set against HSE06's band edges", "program": "VASP 6.6.1 for the supercells' structures, with our DFT code for their energies, our DFT code for the band edges and the permittivity, and pydefect 0.10.1 for the correction", "known_error": "Twenty-four acceptors' levels were 0.26 eV from measured ones on average, and mostly too deep; formation energies were 0.5 eV off for Schottky and Frenkel pairs, nearly all in halides, and a like calculation of neutral oxygen vacancies was 0.8 eV off. All those tests but the oxygen vacancies' had VASP's energies for the supercells, and not our DFT code's. The cells weren't relaxed again in our DFT code, which would usually change the energies only slightly. A capture's relaxation and emission peak are more sensitive to that."}, "notes": ["Charges from +3 to −1 were calculated, in a supercell of 76 atoms whose images lie 10.1 Å apart. There, at one mean-value k-point, away from Γ, VASP relaxed 19 defect structures with PBEsol, and then, with r²SCAN, the best at each charge that the defect held. A relaxation stops, often at its first step in the second functional, once it is predicted to gain under 4 meV more in the first or 8 meV in the second, and that gain is counted. One that runs out of steps may have up to 50 meV left. The size correction (after Kumagai and Oba) uses a static permittivity of 12.0 to 19.3 by axis. Of three sites it is on the one that is lowest at a charge of −1, by 0.08 and 0.20 eV in PBEsol. Its other charges were started only there, and on another site its levels may differ. Of the 13 sites that O has, only three were calculated.", "N₂ and O₂ are taken as no richer than at 1000 K and 1 bar, and all else is at 0 K.", "Its structure at a charge of +1 isn't described here, and may differ by bonds that are broken or made. Only the nearest neighbours are listed, so longer bonds may be left out. In such a compound of Nb, HSE06's gap may be too wide as well as too narrow, and the levels' depths err with it. The edges' error also passes into the formation energies of charged states, and of those with a shallow or localised carrier.", "The remaining notes are on the crystal's structure and ground state.", "The gap in r²SCAN is typically 20 to 30% too narrow, by our tests."], "caution": "Some of these results are doubtful; see the notes after them.", "values": {"host_band_gap_eV": 3.71, "stable_charges": null, "transition_levels": [{"charges": "+3/+2", "above_valence_band_eV": null, "below_conduction_band_eV": null}, {"charges": "+2/+1", "above_valence_band_eV": null, "below_conduction_band_eV": null}, {"charges": "+1/-1", "above_valence_band_eV": null, "below_conduction_band_eV": null}], "formation_energy_with_fermi_level_at_valence_band_top_eV": {"+3": null, "+2": null, "+1": null, "0": 4.56, "-1": 5.61}, "formation_energy_with_fermi_level_in_mid_gap_eV": 3.76, "growth_for_these_energies": {"favours_the_defect": "most", "chemical_potentials_from_elements_at_0_K_eV": {"N": -1.03, "O": -1.11}, "in_equilibrium_with": ["N₂ gas at 1000 K and 1 bar", "elemental Se", "solid Nb₂O₅ from the Materials Project"]}, "unpaired_electrons": {"+3": null, "+2": null, "+1": 0, "-1": 0}, "capture_of_a_carrier": {"charge_before": 0, "captures": "electron", "zero_phonon_line_eV": 2.66, "relaxation_energy_eV": 1.38, "mean_phonon_energy_meV": 60, "huang_rhys_factor": 22.9, "classical_barrier_to_nonradiative_capture_eV": 0.3, "emission_peak_if_radiative_eV": 1.28, "emission_width_at_300_K_eV": 0.75}}, "structure": {"cell": {"a": 11.461, "b": 6.724, "c": 7.59, "beta": 108.95}, "sites": [["Nb", "2a", 0, 0.0043, 0], ["Nb", "2a", 0.3496, 0.4932, 0.8893], ["Se", "2a", 0.0126, 0.4442, 0.7393], ["Se", "2a", 0.336, 0.0567, 0.1524], ["Se", "2a", 0.6613, 0.4824, 0.4333], ["Se", "2a", 0.6739, 0.0709, 0.7794], ["O", "2a", 0.0034, 0.0781, 0.2282], ["O", "2a", 0.011, 0.2871, 0.5592], ["O", "2a", 0.168, 0.4784, 0.8323], ["O", "2a", 0.1828, 0.0144, 0.0538], ["O", "2a", 0.3327, 0.2156, 0.3279], ["O", "2a", 0.3552, 0.4212, 0.6647], ["O", "2a", 0.3595, 0.2133, 0.9899], ["O", "2a", 0.5305, 0.4727, 0.5034], ["O", "2a", 0.5879, 0.0995, 0.3288], ["O", "2a", 0.6775, 0.246, 0.964], ["O", "2a", 0.7669, 0.4157, 0.626], ["O", "2a", 0.8205, 0.0212, 0.3891], ["O", "2a", 0.9921, 0.287, 0.9028]], "relaxed_in": "r²SCAN", "starting_structure": "a calculated one from the Materials Project"}, "ground_state": {"method": "r²SCAN", "program": "our DFT code", "energy_above_hull_meV_per_atom": 0, "magnetic_order": "none"}, "notes_on_the_results": {"notes": ["Aligned by the mean electrostatic potential, HSE06's valence-band top lies 0.57 eV below r²SCAN's, and its conduction-band bottom 0.34 eV above r²SCAN's, whose gap is 2.80 eV with the supercell's settings. Unless it is said below, a deep level stays put while those edges move, so its depth changes by that edge's shift.", "The formation energies and levels are from single points in our DFT code with r²SCAN, at the same k-point, on the structures that VASP relaxed: the perfect cell's and the defect's at charges of +3, +2, +1, 0 and −1. The elements' energies are our DFT code's too, as the chemical potentials are. The structures, the spins, the orbitals that decide which states count and the relaxation that follows a capture are VASP's. So are r²SCAN's own gap and band edges above, and the energy by which the perfect crystal traps a carrier, which therefore compares only roughly with the energies here.", "At a charge of −1, it has 1 Se at 1.69 Å and 1 Nb at 1.88 Å, where O had 1 Se at 1.69 Å and 1 Nb at 2.00 Å. At a charge of +2, with one unpaired electron and 91% of the atoms' spin on one N and one O, it has 1 O at 1.31 Å and 1 Nb at 2.12 Å, where O had 1 Se at 1.69 Å and 1 Nb at 2.00 Å (of which 1 Se is now 2.00 Å away), and lies 0.3 Å off the site, and one O atom has moved 1.2 Å towards the defect's site. At a charge of +3, it has 1 O at 1.20 Å, where O had 1 Se at 1.69 Å and 1 Nb at 2.00 Å (of which 1 Nb is now 2.22 Å away and 1 Se is now 2.38 Å away), and lies 0.5 Å off the site, and one O atom has moved 1.4 Å towards the defect's site.", "At a charge of 0 the defect can capture an electron from the conduction-band bottom, which frees 2.66 eV. The atoms then move, by 3.0 amu^½ Å in mass-weighted distance, and give 1.38 eV to phonons, so the emission peaks at 1.28 eV. Of that relaxation, 0.36 eV is the correction for the cell's size, mostly for the ions' polarisation beyond it. The motion and its forces are only those within the cell. By the forces that set off that motion, the phonons' mean energy is 60 meV, and so the Huang–Rhys factor is 23. That makes the band 0.68 eV wide at half its height in the cold, and 0.75 eV at 300 K. The two states' parabolas cross 0.30 eV up, which is the classical barrier to capture without light. Any error in HSE06's gap passes into these energies. This capture is at the level (0/−1), 1.06 eV above the valence-band top and 2.66 eV below the conduction-band bottom. That isn't among the levels above, since the state at a charge of 0 misses being stable by 0.21 eV where it comes nearest. In that state, with one unpaired electron and 66% of the atoms' spin on one N, it has 1 Se at 1.78 Å and 1 Nb at 2.04 Å, where O had 1 Se at 1.69 Å and 1 Nb at 2.00 Å. Stiff modes rule the phonons' mean energy, so the Huang–Rhys factor is a lower bound. The electron is taken from its band's edge, though by this method it first traps itself in this crystal, by 0.41 eV, which would lower the zero-phonon line by as much. In our tests in GaN, this method's emission peaks were 0.15 to 0.9 eV too low.", "The closed shell at a charge of +1 came out unstable beside a stable open one, from whose structure it wasn't started. So a lower form or spin of it may have been missed, and its energy and levels aren't settled.", "These numbers aren't settled, and are only for information. With the Fermi level at the valence-band top, the formation energy came out at 3.58 eV at a charge of +1.", "With two or more holes, this defect may have a lower structure than the search found, since the atoms around it can then bond or move in more ways than were tried. So the values that this is likeliest to change aren't given, and the others are for the structures that were found."]}, "run_times": {"this_property": ["Our DFT code, r²SCAN single point (38 atoms, 18 k-points): 18 s on 4 vCPUs (AMD EPYC).", "Our DFT code, HSE06 single point with band energies (38 atoms, 18 k-points, bands at 1 k-point): 8.9 min on 16 vCPUs (Intel Xeon).", "Our DFT code, r²SCAN single point with band energies (38 atoms, 36 k-points, bands at 4 k-points): 10 s on 16 vCPUs (AMD EPYC).", "Our DFT code, r²SCAN DFPT Γ-point phonons, permittivity and Born charges with their ground state (38 atoms, 24 k-points, further k-points of its own for the field's response): 11 s on one H100 GPU.", "pydefect, finite-size charge corrections, 22 runs: 2 to 5 s each on 4 vCPUs (AMD EPYC), summing to 64 s.", "Our DFT code, r²SCAN single point, 6 runs (76 atoms, 1 k-point): from 40 s to 2.3 min (spin-polarised) on 4 vCPUs (Intel Xeon), summing to 9.2 min.", "Its runs, timed or not, include those on the perfect crystal, and any on an element, but not those behind its hull of competing phases."]}}